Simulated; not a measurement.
{"formula": "Na3WF7", "space_group": "Cm", "property": "refractive index and optical absorption", "method": {"name": "r²SCAN+U by independent particles, moved to HSE06's gap, without excitons, local fields, phonons or spin–orbit coupling", "program": "dft", "known_error": "We have no test on magnets, and in our tests on 54 other crystals with direct gaps over 1.2 eV, it missed the refractive index measured below the gap by 3% on average."}, "notes": ["In a magnet one shift for all transitions is crude, and those within an ion's own shell, which colour many such crystals, are missing. If p, d or f levels of W form a band edge, spin–orbit coupling mixes them, which can brighten a weak or forbidden transition, though not one that parity forbids, and can shrink the spread between polarisations.", "Spin–orbit coupling, which is left out, may change the gap and this spectrum.", "The onsets share the error of HSE06's gap. In our one test on a magnet of a 4d or 5d metal HSE06's gap was about 2 eV wider than the measured one, and in 44 magnetic insulators of 3d metals it missed by 0.7 eV on average.", "Coordinates of k are in the reciprocal axes of the conventional cell.", "The remaining notes are on the crystal's structure and ground state.", "The gap in r²SCAN+U may be too narrow, but a U on Mo or W can also open a gap in a crystal that is really a metal.", "The magnetic orders were compared without spin–orbit coupling, which is strong on W, and can change which is lowest.", "r²SCAN+U can choose the wrong magnetic order, or give one to a crystal that really has none."], "caution": "The crystal's structure or ground state is in some doubt; see the notes after the results.", "values": {"refractive_index_at_long_wavelengths": 1.47, "electronic_permittivity": 2.17, "refractive_index_at_589_nm": 1.48, "refractive_index_at_589_nm_by_polarisation": {"at 13° from a": 1.48, "along b": 1.49, "at 47° from c": 1.49}, "birefringence_at_long_wavelengths": 0.015, "birefringence_at_589_nm": 0.016, "abbe_number": 58, "onset_of_direct_absorption_at_1_per_μm_eV": 7.05, "onset_above_band_gap_eV": 3.28, "onset_of_direct_absorption_at_10_per_μm_eV": 7.7, "direct_absorption_at_589_nm_per_μm": 0, "efficiency_of_an_ideal_solar_cell_0.5_μm_thick_by_direct_absorption_percent": 0.0}, "structure": {"cell": {"a": 7.501, "b": 7.772, "c": 6.09, "beta": 124.03}, "sites": [["Na", "2a", 0, 0, 0], ["Na", "4b", 0.0264, 0.2718, 0.5683], ["W", "2a", 0.4753, 0, 0.0315], ["F", "2a", 0.1485, 0, 0.7601], ["F", "2a", 0.3575, 0, 0.2674], ["F", "2a", 0.6585, 0, 0.8812], ["F", "4b", 0.1766, 0.3318, 0.3098], ["F", "4b", 0.3952, 0.2304, 0.8357]], "relaxed_in": "r²SCAN+U (U = 3 eV on W)", "starting_structure": "a calculated one from the Alexandria database"}, "ground_state": {"method": "r²SCAN+U", "program": "dft", "energy_above_hull_meV_per_atom": 0, "magnetic_order": "ferromagnetic", "kind_of_order_is_decided_in_this_method": false}, "notes_on_the_results": {"notes": ["Every transition is moved down by 0.21 eV, which makes the least direct gap 3.78 eV, as in HSE06. That is also its band gap, to within 0.02 eV.", "The transition across r²SCAN+U's least direct gap, at the zone-boundary point k = (1, 0, −0.5), is forbidden or nearly so: its Kane energy 2|p|²/m is under 0.01 eV. No transition at that point up to 3.0 eV higher has a mean Kane energy of 1 eV.", "Direct absorption that is under 1 per μm, but can still matter in a thick piece, begins at the least direct gap of 3.78 eV.", "Some polarisation reaches 1 per μm at 7.04 eV, and each has done so by 7.07 eV. But they don't all reach it at once until 7.27 eV.", "Up to 11 eV, the mean ε₂, smoothed by 0.1 eV, has peaks of 2.6 at 9.0 eV and 2.7 at 10.4 eV.", "The remaining notes are on the crystal's structure and ground state.", "The magnetic order is undecided, since the lowest states are too close to rank with confidence.", "The gap depends on the order: in r²SCAN+U and on the same k-points, another state, with opposed spins and no net moment, has a gap that is 0.05 eV wider."]}, "run_times": {"this_property": ["HSE06 single point with band energies, 2 runs (11 atoms, 36 k-points, bands at 6 k-points, spin-polarised): 20 to 28 s each on 16 vCPUs (AMD EPYC).", "PBEsol+U single point, 2 runs (11 atoms, 16 k-points, spin-polarised): 7 to 12 s each on 4 vCPUs (Intel Xeon).", "PBEsol+U search for the lowest filling of the orbitals (11 atoms, 16 k-points, spin-polarised, light settings): 12 s on 4 vCPUs (Intel Xeon).", "r²SCAN+U single point with independent-particle optics (11 atoms, 294 k-points, 84 bands, k·p interpolation between the k-points, spin-polarised): 44 s on 16 vCPUs (AMD EPYC).", "r²SCAN+U single point with independent-particle optics (11 atoms, 294 k-points, 1 k-point for the optics, 25 empty bands, spin-polarised): 23 s on 16 vCPUs (AMD EPYC).", "Together these used 33 vCPU-minutes."]}}